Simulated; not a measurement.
{"film": "amorphous In–Ga–Zn oxide (In:Ga:Zn = 2:3:1)", "defect": "one added H", "method": "Plane-wave PAW DFT in VASP 6.6.1, with the potentials In_d, Ga_d_GW, Zn, O and H, at 450 eV, in a periodic amorphous cell of about 72 metal atoms, made self-consistent at the one k-point (¼, ¼, ¼). Each run begins with a rough one in PBEsol, which in a charged cell gives a BRMIX warning, as it starts from neutral atoms. Every run is a single point at a structure that r²SCAN relaxed in our DFT code, in a cell that a learned potential had quenched. A defect's structure is a minimum from a search about one site. It needn't be the lowest there, nor its charge the stable one. The cell has one defect for about 100 O, and a uniform background cancels any charge. Its O are matched to the perfect film's by the least movement, which also names any vacant site, and a distance from the defect is from the nearest of that site and its H. r²SCAN and LAK are meta-GGAs, and HSE06 is a screened hybrid. A shift is a core electron's binding energy, as XPS sees it, less its element's mean in the perfect cell. An initial-state shift has no hole, and is that of the depth of r²SCAN's 1s level, for the metals too. A shift with the hole comes from the cost in total energy of taking an electron from one atom's O 1s, In 3d, Ga 2p or Zn 2p shell and out of the cell, while the valence electrons relax, without spin, and the atoms and the other core electrons are held. That cost less the 1s level's depth is set against its mean over eight O, or two atoms of that metal, drawn at random from the perfect cell, and the difference is added to the initial-state shift. A defect's cell is aligned with the perfect one on the levels of the half of the atoms that lie furthest from the defect. The atoms described are any hydroxyl's O, the nearest metal to any H on metal and, where electrons are trapped, the nearby metal or pair of metals whose spheres gain most s electrons in r²SCAN. Beside an H, those must also match the metals that hold the electrons in our DFT code. If that leaves no O or no metal, the most changed one is added, which is that within 4 Å whose 1s level the defect moves most, up or down. In, Ga and Zn count as bonded to O within 2.65, 2.35 and 2.5 Å, and to H within 2.45, 2.2 and 2.25, and H to O within 1.3.", "film's_making": "The film is modelled by 8 cubic, periodic and stoichiometric cells of 174 atoms, with no surface and no hydrogen of their own. A learned potential cooled each from a melt, at 10 K/ps from 1,900 to 700 K, at no pressure. r²SCAN relaxed the cells to zero pressure, though a cube keeps a shear stress of about 1 GPa, and aged them: it put a vacancy (neutral, and +2) or a proton at each O, or a hydride beside each metal atom, relaxed, undid that and relaxed again, and kept any form that was over 0.04 eV lower with no O–O or metal–metal bond. A wider search can still find lower ones. A sputtered or ALD film isn't made so, and its structure may differ.", "known_errors": "An initial-state shift can have the wrong sign beside a defect: in our first 450 or so defects, r²SCAN's hole added 0.4 to 1.0 eV at a hydroxyl, and took 0.3 to 1.0 eV from a metal with trapped electrons, 0.2 ± 0.1 from a hydride's metal and 0.1 ± 0.2 from an O beside a vacancy. Beside a charged defect that was alone, with no free carriers, the shifts would be roughly 0.2 eV higher for each positive charge and lower for each negative one, which can be 100% of them, and that isn't added. The few drawn atoms leave the zero of the shifts with a hole unsure by about 0.04 eV, or 8% of a shift of 0.5 eV. In five defects' cells, a cutoff of 600 eV or four k-points moved r²SCAN's shifts by at most 0.01 eV, or 2% of their mean size. Between gases, such shifts were within about 5% of those of PySCF with all electrons, though each metal had only two or three gases. No larger cell was tried, and no second code has repeated a film.", "lab_check": "Against hydroxyls' measured O 1s shifts in eight crystalline hydroxides and oxyhydroxides, r²SCAN's were 14% (0.16 eV) off on average, mostly too small, which passes our bar of 25%. LAK's and HSE06's were 12% off. In amorphous InGaZnO₄, ZnGa₂O₄ and ZnAl₂O₄, seven separations of O 1s from a metal's line, less the same in that metal's own oxide, were 92% (0.23 eV) off in r²SCAN, which misses that bar, though the sources themselves scatter by 0.1 to 0.3 eV. The shifts of metal–metal bonds in GaSe and InSe had the right sign and were 33% too small, but are too few for a test. No shift at a vacancy or a hydride was checked.", "series": "XPS shifts: added H atoms in amorphous In–Ga–Zn oxide (In:Ga:Zn = 2:3:1)", "cell": {"name": "cell 8, site 119", "atoms_with_no_defect": "In24 Ga36 Zn12 O102", "side_Å": 12.92, "film's_density_g/cm³": 5.81}, "charge": "−1", "hydrogen_is": "a hydroxyl", "atoms_within_4_Å_of_the_defect_or_described_below,_by_their_numbers_in_this_cell,_xyz_in_Å": "H 174: 0.00 0.00 0.00; O 133: -0.06 0.79 0.55; Zn 71: -0.86 2.12 -0.73; In 22: 0.73 -2.15 0.96; In 19: 2.11 0.44 1.28; O 149: -1.71 -1.10 1.56; O 75: 1.20 -1.43 -1.82; Ga 26: -0.92 0.38 2.48; O 97: -0.08 1.30 -2.36; Ga 45: 1.47 0.36 -2.24; In 15: -2.68 -0.85 -0.30; O 132: 2.55 1.00 -0.83; O 126: -2.58 1.09 -1.09; O 95: -1.87 -1.57 -2.15; O 112: 0.81 0.14 3.20; Zn 68: -0.30 -2.69 -2.09; O 108: -1.19 2.24 2.30; In 8: -1.82 0.37 -3.11; O 124: -0.58 -3.59 -0.23; O 119: 0.18 3.73 0.17; O 167: 1.86 2.34 2.29; Ga 48: 0.35 3.32 1.95", "about_this_form": ["A wider search in r²SCAN has since found a lower form at this site and charge.", "Its H is bonded as at charge +1, and metals nearby trap the two further electrons. Except in Ga-rich films with no In, such forms nearly always lie over their site's form at +1 in HSE06, even with the Fermi level at the conduction edge."], "atoms": [{"line": "O 1s of atom 133", "is": "a hydroxyl's O", "neighbours_(and_how_many_O_each_metal_has)": "Zn at 2.01 Å (5 O), Ga at 2.16 Å (5 O), In at 2.31 Å (5 O); H at 0.967 Å", "from_the_defect_Å": 0.97, "in_the_perfect_film": "Ga at 2.00 Å (5 O), In at 2.08 Å (6 O), In at 2.09 Å (5 O)", "moved_from_there_Å": 0.97, "initial-state_shift_in_r²SCAN_eV": 0.75, "of_which_the_change_from_the_perfect_film_eV": 0.71, "shift_with_the_hole_eV": {"r²SCAN": 1.03, "LAK": 1.12, "HSE06": 0.98}}, {"line": "In 3d of atom 22", "is": "a metal with a share of the trapped electrons", "neighbours": "O at 2.16, 2.19 and 2.28 Å; nearest metal In at 2.95 Å", "from_the_defect_Å": 2.47, "in_the_perfect_film": "O at 2.08, 2.15, 2.16, 2.19, 2.39 and 2.47 Å; nearest metal Ga at 3.07 Å", "moved_from_there_Å": 0.37, "s_electrons_gained_in_r²SCAN": 0.26, "initial-state_shift_in_r²SCAN_eV": 0.27, "of_which_the_change_from_the_perfect_film_eV": -0.4, "shift_with_the_hole_eV": {"r²SCAN": -0.38, "LAK": -0.32, "HSE06": -0.44}}], "other_atoms_within_4_Å": {"columns": "the atom (and its neighbours), its distance from the defect in Å, its initial-state shift in r²SCAN, and the change in that from the perfect film, in eV", "rows": ["Zn 71 (5 O, was 4 O) 2.40 -0.47 -0.30", "In 19 (5 O) 2.50 0.20 0.08", "O 149 (InGa2, was In2Ga2) 2.56 0.45 -0.02", "O 75 (InGaZn, was In2GaZn) 2.61 -0.01 -0.49", "Ga 26 (5 O) 2.68 0.60 0.19", "O 97 (InGaZn) 2.69 -0.50 -0.05", "Ga 45 (4 O) 2.70 -0.26 -0.18", "In 15 (5 O) 2.82 0.18 0.03", "O 132 (InGa2) 2.86 0.06 -0.11", "O 126 (In3Zn) 3.01 -0.46 -0.20", "O 95 (In2Zn2) 3.26 0.06 0.02", "O 112 (In2Ga2) 3.30 0.01 0.48", "Zn 68 (4 O) 3.42 0.12 -0.19", "O 108 (Ga3) 3.42 0.41 -0.26", "In 8 (6 O) 3.62 -0.88 -0.02", "O 124 (In2GaZn) 3.64 0.59 -0.23", "O 119 (In2GaZn, was InGaZn) 3.74 0.31 0.14", "O 167 (InGa2) 3.76 0.04 0.00", "Ga 48 (4 O, was 5 O) 3.86 0.33 -0.01"]}, "initial-state_shifts_in_r²SCAN_of_the_cell's_101_O_other_than_a_hydroxyl's": {"mean_change_from_the_perfect_film_of_the_11_within_4_Å_eV": -0.07, "greatest_eV": {"here": 0.93, "at_the_same_sites_in_the_perfect_film": 0.98}, "number_over_+0.8_eV": {"here": 1, "at_the_same_sites_in_the_perfect_film": 3}}, "rough_addition_to_the_shifts_beside_the_defect_if_it_were_alone,_with_no_background_or_free_carriers,_as_a_point_charge_in_the_film's_calculated_static_permittivity_eV": -0.2, "mean_seconds_for_one_hole_on_16_vCPUs,_with_the_last_two_starting_from_r²SCAN's_orbitals": {"the start in PBEsol": 269, "r²SCAN": 402, "LAK": 472, "HSE06": 2824}, "run_times": ["r²SCAN ground state, with core levels and field gradients, in VASP, 2 runs (174 to 175 atoms): 628 to 685 s each on 16 vCPUs (Intel Xeon).", "single points with a core hole in r²SCAN, then LAK, then HSE06, in VASP, 2 runs (175 atoms): 3,399 to 4,538 s each on 16 vCPUs (Intel Xeon).", "LAK ground state, with core levels and field gradients, in VASP (175 atoms): 953 s on 16 vCPUs (AMD EPYC).", "HSE06 ground state, with core levels and field gradients, in VASP (175 atoms): 3,623 s on 16 vCPUs (AMD EPYC)."]}